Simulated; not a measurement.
{"formula": "AlCrO4", "space_group": "Cmmm", "property": "plasma frequency and Fermi velocity", "method": {"name": "r²SCAN+U (U = 1 eV on Cr)", "program": "The DFT code and BoltzTraP2 26.3.1", "known_error": "In our tests on 28 metals, its plasma frequencies missed the measured ones by 13% in the median and were mostly too high, most of all in the magnets Fe and FeSn, at 1.7 and 2.6 times the measured."}, "notes": ["BoltzTraP2 interpolated the bands from 1472 irreducible k-points. The sums over the Fermi surface are at 300 K, without spin–orbit coupling. The plasma frequency is Drude's, unscreened. All electrons are taken to have one mean free path λ, which isn't calculated. Correlations that make electrons heavier are left out.", "These figures depend on the U, and this method can leave a real Mott insulator metallic.", "These are the figures of the magnetic order that is given, and can change much with that order.", "The remaining notes are on the crystal's structure and ground state.", "r²SCAN+U can choose the wrong magnetic order, or give one to a crystal that really has none."], "caution": "Some of these results are doubtful; see the notes after them.", "structure": {"cell": {"a": 6.098, "b": 6.255, "c": 2.857}, "sites": [["Al", "2a", 0, 0, 0], ["Cr", "2c", 0.5, 0, 0.5], ["O", "4h", 0.2024, 0, 0.5], ["O", "4i", 0, 0.3034, 0]], "relaxed_in": "r²SCAN+U (U = 1 eV on Cr)", "starting_structure": "a calculated one from the Alexandria database"}, "values": {"plasma_frequency_eV": 1.14, "rms_fermi_velocity_1e5_m_per_s": 1.52, "resistivity_times_mean_free_path_1e-16_ohm_m2": 65.4, "lowest_plasma_frequency_eV": 0.98, "highest_plasma_frequency_eV": 1.33, "resistivity_times_mean_free_path_along_best_axis_1e-16_ohm_m2": 45.2, "resistivity_times_mean_free_path_along_worst_axis_1e-16_ohm_m2": 95.2, "spin_polarisation_of_current_percent": 100}, "ground_state": {"method": "r²SCAN+U", "program": "dft", "energy_above_hull_meV_per_atom": 105, "magnetic_order": "ferromagnetic"}, "notes_on_the_results": {"notes": ["The plasma frequency is 1.33 eV along c, 1.08 along a and 0.98 along b, with a root mean square of 1.14.", "The resistivity times λ is 45.2 × 10⁻¹⁶ Ω m² along c, 75.6 along a and 95.2 along b, with a harmonic mean of 65.4.", "The mean plasma frequency is 1.14 eV for the majority spin and 0.00 eV for the minority spin, which add in squares. In these sums the two spins have 0.20 and 0.00 states per eV and atom. With one relaxation time, the current's spin polarisation is 100%, in favour of the majority spin.", "In this method it has few carriers, whose number rests on a slight overlap of the bands, so these figures are only rough.", "The remaining notes are on the crystal's structure and ground state.", "The crystal comes out as a metal with its U, which suits insulators: a U favours moments, and an order of charges or orbitals that would open a gap can be missed."]}, "run_times": {"this_property": ["r²SCAN+U single point with band energies, 6 runs (6 atoms, 1,584 k-points, spin-polarised): from 11 s (bands at 225 k-points) to 16 s (bands at 736 k-points) on 16 vCPUs (AMD EPYC), summing to 80 s.", "BoltzTraP2, band interpolation and Boltzmann transport, 3 runs (6 atoms, 5 bands): from 4 s (225 irreducible k-points) to 14 s (1,472 irreducible k-points) on 4 vCPUs (AMD EPYC), summing to 23 s.", "Together these used 23 vCPU-minutes."]}}